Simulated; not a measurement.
{"formula": "AlVO4", "space_group": "C2/m", "property": "point defect", "of": {"defect": "O vacancy", "site": ["O", "4i", 0.1405, 0, 0.0088]}, "method": {"name": "HSE06 supercell at one k-point, with the atoms held where r²SCAN left them after a search in PBEsol, and corrected for its size", "program": "VASP 6.6.1, with our DFT code for the band gap and the permittivities, and pydefect 0.10.1 for the correction", "known_error": "Seven anion vacancies' levels were 0.5 eV from measured ones on average."}, "notes": ["In such a compound of V, HSE06's gap may be too wide as well as too narrow, and the levels' depths err with it.", "The remaining notes are on the crystal's structure and ground state.", "In our tests on thirteen oxides of pentavalent V, the gap in r²SCAN was from 13% narrower than the measured one to 30% wider, and more often wider."], "caution": "Some of these results are doubtful; see the notes after them.", "values": {"host_band_gap_eV": 3.87, "stable_charges": [2, 1, 0], "further_charges_may_be_stable": true, "transition_levels": [{"charges": "+2/+1", "above_valence_band_eV": 2.11, "below_conduction_band_eV": 1.76}, {"charges": "+1/0", "above_valence_band_eV": null, "below_conduction_band_eV": null}]}, "structure": {"cell": {"a": 11.665, "b": 3.601, "c": 6.372, "beta": 107.87}, "sites": [["Al", "4i", 0.2053, 0, 0.3179], ["V", "4i", 0.1012, 0, 0.7386], ["O", "4i", 0.0515, 0, 0.3465], ["O", "4i", 0.1405, 0, 0.0088], ["O", "4i", 0.2616, 0, 0.6476], ["O", "4i", 0.3667, 0, 0.3027]], "relaxed_in": "r²SCAN", "starting_structure": "a calculated one from the Alexandria database"}, "ground_state": {"method": "r²SCAN", "program": "our DFT code", "energy_above_hull_meV_per_atom": 11, "magnetic_order": "none"}, "notes_on_the_results": {"notes": ["Charges from +2 to 0 were calculated, in a supercell of 96 atoms whose images lie 9.6 Å apart. There, at one mean-value k-point, away from Γ, VASP relaxed eight defect structures with PBEsol, and then, with r²SCAN, the best at each charge that the defect held. A relaxation stops, often at its first step in the second functional, once it is predicted to gain under 4 meV more in the first or 8 meV in the second, and that gain is counted. One that runs out of steps may have up to 50 meV left. The size correction (after Kumagai and Oba) uses a static permittivity of 11 to 32 by axis. Of three sites it is on the one that is lowest at a charge of +2, by 0.67 and 0.89 eV in PBEsol. Its other charges were started only there, and on another site its levels may differ. Of the four sites that O has, only three were calculated.", "VASP then ran HSE06 on three of the defect's structures and on the perfect cell, with the atoms held. Those are the states that were stable in r²SCAN or might become so, and the hybrid hasn't tested any other charge. The valence-band top is the perfect cell's highest level, moved by r²SCAN's step from its k-point to the true top, and the gap of 3.9 eV is HSE06's by our DFT code.", "As the Fermi level rises through the gap, the defect's charge goes from +2 to +1, then 0. (+2/+1) lies 2.11 eV above the valence-band top and 1.76 eV below the conduction-band bottom. (+1/0) isn't settled: at a charge of 0, a further electron may well be held like the one before it, but this method can't show by how much. It isn't known whether the defect can turn negative.", "Counting from the valence-band top, the study from r²SCAN's energies, in the same gap, has (+2/+1) at 2.45 eV; (+1/0) not settled. That study's energy at a charge of +1 isn't plain r²SCAN's, whose self-interaction tends to spread a carrier. The trapped electron's energy is taken from its orbital, as calculated in the same structure without that carrier.", "At a charge of +2, its nearest V (at first 1.64 Å away) moves about 0.5 Å outwards, and its nearest Al (at first 1.88 Å away) moves about 0.25 Å outwards. At a charge of +1, with one unpaired electron and 82% of the atoms' spin on one V, its nearest V (at first 1.64 Å away) moves about 0.55 Å outwards, and its nearest Al (at first 1.88 Å away) moves about 0.25 Å outwards.", "At a charge of +1, HSE06 leaves a force of 1.4 eV/Å, net of any in the perfect cell, on an atom, so that state might gain up to some tenths of an eV by relaxing. With self-interaction taken out, the study in r²SCAN traps an electron 1.42 eV from the conduction-band bottom, at a charge of +1. Methods can differ by half an eV or more on such a carrier, even on one structure.", "The remaining notes are on the crystal's structure and ground state.", "The crystal lies 11 meV per atom above another structure of this formula, one from the Materials Project in space group P-1."]}, "run_times": {"this_property": ["Our DFT code, r²SCAN single point (12 atoms, 80 k-points): 7 s on 4 vCPUs (Intel Xeon).", "Our DFT code, HSE06 single point with band energies (12 atoms, 80 k-points, bands at 8 k-points): 76 s on 16 vCPUs (Intel Xeon).", "Our DFT code, r²SCAN single point with band energies (12 atoms, 196 k-points, bands at 4 k-points): 13 s on 4 vCPUs (Intel Xeon).", "Our DFT code, r²SCAN DFPT Γ-point phonons, permittivity and Born charges with their ground state (12 atoms, 120 k-points, further k-points of its own for the field's response): 20 s on 16 vCPUs (AMD EPYC).", "pydefect, finite-size charge corrections, 14 runs: 2 to 4 s each on 4 vCPUs, summing to 34 s.", "Its runs, timed or not, include those on the perfect crystal, and the semilocal search for the defect's structures."]}}